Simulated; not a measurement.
{"step": "CoH(PF3)4* → Co(PF3)4* + H*", "covered_by": "PF3*, 4 in the cell, or 2.6 a nm²", "face": "CoSi(100)", "about": "Part of a network of reactions for the thermal atomic layer deposition of CoSi on itself. The slab was cut from the crystal at rev-vdW-DF2's lattice (a = 4.419 Å), and is 7.5 Å thick, with its lowest 50% of atoms held and Co and Si outermost. In rev-vdW-DF2 it had the lowest surface energy, by only 1 to 3%, of 29 endings of 6 low-index faces that aren't polar, each in its smallest cell, at chemical potentials midway between those of the film's equilibria with its two neighbouring solids. In rev-vdW-DF2's tests of this slab with Cl, CO and an adatom, a finer k-mesh than the energies' moved an energy of adsorption by up to 0.008 eV (0.5%), a wider cell (where the site was the same) by 0.005 eV (0.3%), and more held layers by 0.01 eV (0.7%), where the percentages are of those energies' mean size. The clean slab has no moment in rev-vdW-DF2, but r²SCAN+rVV10 has a magnetic state that is 20 meV an atom lower, which isn't used.", "method": "Plane-wave PAW DFT in our DFT code. rev-vdW-DF2 made the structures and vibrations, from starts that learned potentials proposed, and r²SCAN+rVV10, optB88-vdW and RPBE are single points on those structures. optB88-vdW is close kin to rev-vdW-DF2, so their agreement shows little. RPBE has no dispersion, so it binds large fragments too weakly, to the slab and to each other. A star marks what is adsorbed. Energies are electronic, with no zero-point energy unless they say so. PET-MAD ran with D3 dispersion. The slab is Co64Si64, with its lowest 64 atoms held, in a cell of 1.56 nm² by 27.5 Å, with a dipole correction. Its k-mesh is 2×2 shifted for structures and 2×2 shifted for energies, which are extrapolated from a Gaussian smearing of 0.2 eV. Each energy had a search for lower electronic states. rev-vdW-DF2's also tested for a magnet, and the other methods have spin only where it found one. In a bond or a structure the slab's atoms are marked (s) and the layer's (l), and z is from the slab's highest atom under the layer alone. Atoms count as bonded within 1.22 times the sum of their covalent radii plus 0.1 Å, and hollows of different stacking aren't told apart. Wavenumbers are with the slab held still, so by the reduced mass the stretch of a bond to one of its atoms is too low, by up to about half where that atom is much the lighter. The layer is held still too, so the stretch of a heavy atom's bond to one of its light atoms can be several times too low. The layer's copies are spectators, and whatever the equation names is added to them. Every structure has that same count, which stay whole on the slab but are arranged anew, and its energy is taken against the layer alone, as its own search arranged it, which needn't be the lowest way. What is added can squeeze the spectators into the rest of a small cell, which can cost more than on a wide face at this coverage. Only a metal atom that is added, bare or in a complex, may bond to spectators, and not if one of its ligands is their like. Any other bond to one counts as another species, and so as another step. Whether such a layer would form, or last at a process's temperature, isn't tested here. Each reactant and product is at its lowest found, in a cell of its own with the whole layer. But CoH(PF3)4* was sought by landing the free molecule, so a lower form may lie behind a barrier. A path may pass through such a form, and the values still count from the given one.", "the_layer_alone_in_rev-vdW-DF2": {"copies_by_their_bonds": {"P to 1 Co": 4}}, "search": "The learned potential PET-MAD began 18 scans and 40 guesses with the bonds half made, tried tops in 80 further arrangements of the spectators, and refined the lowest. DFT tried 3 of its lowest paths, and a lower one may exist. Moves between sites, of the spectators too, are taken to be faster than the step.", "known_errors": ["Against 15 barriers of small molecules on Ru, Rh, Ir and NiAl, derived from measurements (three are those of functionals that match molecular beams, one of them RPBE), the mean absolute error was 0.41 eV (46% of the mean size) in rev-vdW-DF2, 0.50 (55%) in r²SCAN+rVV10, 0.35 (39%) in optB88-vdW and 0.16 (18%) in RPBE. On average rev-vdW-DF2 put the 7 from the gas 0.56 eV (77%) too low, the 5 splittings on the surface 0.29 eV (31%) too low and the 3 recombinations 0.28 eV (22%) too high. In rev-vdW-DF2, 29 differences between them of over 0.2 eV (0.87 on average) were 58% off, and 86% had the right sign. So rev-vdW-DF2 missed our pass mark (0.2 eV and 25%, with differences under 50% off and 85% right in sign). RPBE met it. Trends between faces are barely tested. No measured case had a halogen, a precursor or a large ligand, or was on Mo or a silicide.", "In all 26 whole reactions that were checked against tabulated enthalpies (of metal halides, carbonyls and RuO₄), all four methods put the way from the gaseous precursor to the film too far uphill, by a mean 1.6 to 1.9 eV a molecule (47% to 57% of the mean size). Their spread doesn't show this error, and how it's shared among the steps is unknown.", "That check is of clean faces. Among spectators only two values were checked, water's binding among O on Ru and CO's barrier to burning among O on Rh (with 0.44 of a layer, against the measured 0.5), and the mean absolute error was 0.18 eV (20% of the mean size) in rev-vdW-DF2, 0.33 (37%) in r²SCAN+rVV10, 0.18 (21%) in optB88-vdW and 0.27 (30%) in RPBE. These are too few for a pass.", "A lower arrangement may exist. A fragment that is no step's reactant has seldom had such a start.", "Of 161 random states and tops on covered faces, a search twice as long from another seed found one lower by over 0.1 eV for 29 (18%), by 1.12 eV at most, and only a higher one for 25. It found one for 1 of the 2 that had none.", "In 14 random cases with no spin in the narrower cells, VASP's r²SCAN+rVV10 gave the saddles' heights over their two ends within 0.008 eV of this program's on average (1.0% of their mean size), and 0.04 eV at worst."], "outcome": "The top is a saddle that was converged on DFT's forces, with a negative curvature along its mode. DFT relaxations from its two sides gave the structures before and after it. Those could stop at 0.05 eV/Å, so either may be a shelf and no true minimum.", "top_above_the_reactants_eV": {"covered": {"rev-vdW-DF2": 0.63, "r²SCAN+rVV10": 0.69, "optB88-vdW": 0.62, "RPBE": 1.08, "range": "0.46 eV, 61% of their mean size (0.07 eV without RPBE)"}, "clean": {"rev-vdW-DF2": 0.28, "r²SCAN+rVV10": 0.32, "optB88-vdW": 0.26, "RPBE": 0.27}}, "top_above_the_free_molecule_eV": {"covered": {"rev-vdW-DF2": -0.15, "r²SCAN+rVV10": -0.34, "optB88-vdW": -0.5, "RPBE": 1.59, "range": "2.09 eV, 324% of their mean size (0.35 eV without RPBE)", "signs": "differ, but only by RPBE's"}, "clean": {"rev-vdW-DF2": -0.44, "r²SCAN+rVV10": -0.51, "optB88-vdW": -0.69, "RPBE": 0.86}}, "rise_of_the_top_from_the_clean_face_eV": {"rev-vdW-DF2": 0.29, "r²SCAN+rVV10": 0.18, "optB88-vdW": 0.19, "RPBE": 0.74, "range": "0.56 eV, 160% of their mean size (0.11 eV without RPBE)", "signs": "agree"}, "rates": {"about": "By transition-state theory, at kT/h over the highest in free energy of the top and the two sides, with no tunnelling, diffusion or count of equivalent paths. Where two fragments meet, a constant is per site, and is to be multiplied by both coverages. The adsorbate's atoms vibrate harmonically on a rigid slab, with imaginary modes and those under 50 cm⁻¹ raised to that, which understates the entropy of what is loosely bound. They leave out the layer's own vibrations and the entropy of its arrangements. The products apart have no energy here, so no rise to them is counted.", "°C": [200, 300, 400], "forward": {"rev-vdW-DF2_zero_point_change_to_the_top_eV": -0.09, "rev-vdW-DF2_prefactor_over_the_top_at_300_°C_per_s": "5.8e+12", "log10_rate_constant_per_s": {"rev-vdW-DF2": [6.8, 7.9, 8.7], "r²SCAN+rVV10": [6.2, 7.4, 8.3], "optB88-vdW": [7.0, 8.1, 8.8], "RPBE": [2.0, 4.0, 5.3], "range": [5.0, 4.1, 3.5], "range_without_RPBE": [0.8, 0.7, 0.5]}}, "from_the_gas": {"about": "Of an ideal gas that is trapped at every collision, and then either leaves or takes this step, on 15 sites a nm². It assumes a free way to where the path begins, which may be a ready hole in the layer, so the real chance may be orders of magnitude lower.", "collisions_per_site_and_s_at_10_Pa": [4000.0, 3600.0, 3300.0], "log10_chance_per_collision_if_the_way_in_is_free": {"rev-vdW-DF2": [-3.2, -3.4, -3.5], "r²SCAN+rVV10": [-1.3, -1.8, -2.1], "optB88-vdW": [-0.1, -0.5, -0.9], "RPBE": [-21.8, -18.7, -16.5], "range": [21.7, 18.2, 15.6], "range_without_RPBE": [3.1, 2.9, 2.6]}}}, "in_rev-vdW-DF2": {"apart": {"CoH(PF3)4*": "no bond to the slab"}, "along_the_path": {"before": {"eV_against_the_top_on_the_structures_mesh": -0.54, "parting_Co1–H18_Å": 1.51, "bonded": "it lies clear of the slab"}, "top": {"eV_against_the_top_on_the_structures_mesh": 0.0, "parting_Co1–H18_Å": 2.88, "bonded": "F to 1 Co; H to 1 Co"}, "after": {"eV_against_the_top_on_the_structures_mesh": -0.17, "parting_Co1–H18_Å": 3.56, "bonded": "F to 1 Co; H to 1 Co and 1 Si"}}, "at_the_top": {"bonds_to_the_slab_Å": {"F5–Co(s)": [2.2], "H18–Co(s)": [1.51]}, "own_bonds_Å": {"Co1–P3": 2.05, "F2–P3": 1.58, "P3–F4": 1.58, "P3–F5": 1.66, "Co1–P7": 2.07, "F6–P7": 1.58, "P7–F8": 1.58, "P7–F9": 1.58, "Co1–P11": 2.07, "F10–P11": 1.59, "P11–F12": 1.59, "P11–F13": 1.6, "Co1–P15": 2.08, "F14–P15": 1.6, "P15–F16": 1.59, "P15–F17": 1.59}, "bader_charge_e": -0.68, "bader_charges_e": {"Co1": -0.02, "F2": -0.8, "P3": 2.18, "F4": -0.79, "F5": -0.8, "F6": -0.79, "P7": 2.4, "F8": -0.79, "F9": -0.79, "F10": -0.82, "P11": 2.25, "F12": -0.79, "F13": -0.82, "F14": -0.82, "P15": 2.26, "F16": -0.79, "F17": -0.8}, "work_function_eV": {"the_layer_alone": 5.37, "with_it": 5.81}, "wavenumbers_cm-1": "278i 18 23 30 33 40 46 49 50 57 64 70 77 82 88 124 170 175 176 202 207 210 215 217 223 319 335 338 342 343 351 354 364 366 379 385 390 487 492 496 499 596 739 754 767 789 792 796 801 810 839 845 854 1833", "to_the_nearest_spectators_Å": ["F2–F(l) 2.64", "F17–F(l) 2.68", "F10–F(l) 2.82"], "structure_Å": "Co1 0.00 0.00 3.64; F2 -2.93 1.25 3.49; P3 -1.37 1.51 3.37; F4 -1.32 2.71 4.40; F5 -1.51 2.51 2.06; F6 0.50 1.37 6.44; P7 0.01 0.07 5.71; F8 -1.35 -0.12 6.49; F9 0.87 -0.98 6.51; F10 3.03 -0.27 2.47; P11 1.97 0.55 3.34; F12 2.90 0.70 4.62; F13 2.32 1.99 2.72; F14 -1.57 -2.61 2.42; P15 -0.54 -2.00 3.48; F16 -1.20 -2.68 4.75; F17 0.60 -3.10 3.26; H18 0.35 -1.45 1.18; Co(s) -2.02 2.25 -0.07; Co(s) 1.09 -0.89 -0.01; F(l) -5.37 0.79 2.62; F(l) 1.06 -5.69 2.75; F(l) 3.72 -2.96 2.95"}}, "notes": ["The clean face's top is no saddle.", "In RPBE the reactant lies above the free molecule at this structure, so barriers and rates from that state mean little there."], "doubts": ["Some of these results are doubtful; see the notes after them."], "notes_on_the_results": {"doubts": ["CoH(PF3)4* has a moment, but r²SCAN+rVV10 would make the whole slab a magnet. So that method ran without spin, and its energy includes rev-vdW-DF2's change with spin, of -0.00 eV."]}, "run_times": ["a search for a fragment's layers with the learned potential PET-MAD (172 atoms): 5,455 s on 16 vCPUs (Intel Xeon).", "anneals by molecular dynamics, and relaxations with a learned potential, and not DFT (144 atoms): 70 s on one shared H100.", "relaxations with a learned potential, and not DFT (144 atoms): 2 s on one shared H100.", "rev-vdW-DF2 relaxation of a slab in our DFT code, 4 runs (144 atoms): 100 to 228 s each on 16 vCPUs (AMD EPYC, Intel Xeon).", "rev-vdW-DF2 single point on a slab in our DFT code, with a search for lower electronic states, 4 runs (144 to 162 atoms): 56 to 2,603 s each on 16 vCPUs (AMD EPYC).", "a search for a fragment's poses with the learned potential PET-MAD (146 atoms): 1,573 s on 16 vCPUs (AMD EPYC).", "a search for a step's saddles with the learned potential PET-MAD, 2 runs (146 to 162 atoms): 2,663 to 3,005 s each on 16 vCPUs (Intel Xeon).", "a search for a fragment's poses among spectators with the learned potential PET-MAD (162 atoms): 847 s on 16 vCPUs (Intel Xeon).", "rev-vdW-DF2 search for a saddle and its ends in our DFT code, with the learned potential PET-MAD choosing the steps (162 atoms): 9,809 s on 16 vCPUs (Intel Xeon).", "r²SCAN+rVV10 single point on a slab in our DFT code, with a search for lower electronic states, 2 runs (144 to 162 atoms): 299 to 1,055 s each on 16 vCPUs (AMD EPYC, Intel Xeon).", "optB88-vdW single point on a slab in our DFT code, with a search for lower electronic states, 2 runs (144 to 162 atoms): 96 to 142 s each on 16 vCPUs (Intel Xeon).", "RPBE single point on a slab in our DFT code, with a search for lower electronic states, 2 runs (144 to 162 atoms): 43 to 76 s each on 16 vCPUs (AMD EPYC, Intel Xeon).", "rev-vdW-DF2 force constants of an adsorbate by finite differences in our DFT code, 3 runs (162 atoms): 1,091 to 3,920 s each on 16 vCPUs (AMD EPYC, Intel Xeon)."]}